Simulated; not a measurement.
{"fragment": "EtCpH", "formula": "C7H10", "abbreviations": {"EtCpH": "1-ethylcyclopentadiene, C7H10"}, "face": "IrAl(110)", "about": "Part of a network of reactions for the thermal atomic layer deposition of IrAl on itself. The slab was cut from the crystal at rev-vdW-DF2's lattice (a = 3.006 Å), and is 6.5 Å thick, with its lowest 50% of atoms held and Al and Ir outermost. In rev-vdW-DF2 it had the lowest surface energy, by only 1 to 3%, of 8 endings of 5 low-index faces that aren't polar, each in its smallest cell, at chemical potentials midway between those of the film's equilibria with its two neighbouring solids. In rev-vdW-DF2's tests of this slab with Cl, CO and an adatom, a finer k-mesh than the energies' moved an energy of adsorption by up to 0.04 eV (2.2%), a wider cell (where the site was the same) by 0.02 eV (1.0%), and more held layers by 0.08 eV (4.1%), where the percentages are of those energies' mean size.", "method": "Plane-wave PAW DFT. rev-vdW-DF2 made the structures and vibrations, from starts that learned potentials proposed, and r²SCAN+rVV10, optB88-vdW and RPBE are single points on those structures. optB88-vdW is close kin to rev-vdW-DF2, so their agreement shows little, and RPBE has no dispersion, so it binds large fragments too weakly. A star marks what is adsorbed. Each fragment is alone in its cell on a clean face, where a film that grows is crowded and rough. Energies are electronic, with no zero-point energy unless they say so. The slab is Al32Ir32, with its lowest 32 atoms held, in a cell of 1.02 nm² by 25 Å, with a dipole correction. Its k-mesh is 2×2 shifted for structures and 3×3 for energies, which are extrapolated from a Gaussian smearing of 0.2 eV. Each energy had a search for lower electronic states. rev-vdW-DF2's also tested for a magnet, and the other methods have spin only where it found one. Free molecules and solids were relaxed in rev-vdW-DF2 too, in cells and meshes of their own, and each method has one cutoff for them and the slab. Atoms count as bonded within 1.22 times the sum of their covalent radii plus 0.1 Å, and hollows of different stacking aren't told apart. Wavenumbers are with the slab held still, so by the reduced mass the stretch of a bond to one of its atoms is too low, by up to about half where that atom is much the lighter.", "search": "The learned potential PET-MAD relaxed 64 starts, which were made by docking it at random sites. It then tried 32 changes to the lowest. Another learned potential relaxed 96 more starts. DFT relaxed 3 of the proposed structures.", "known_errors": ["Against 9 binding energies of H, O and small molecules on Ru, Rh and Ir, derived from measurements, the mean absolute error was 0.33 eV (29% of the mean size) in rev-vdW-DF2, 0.49 (43%) in r²SCAN+rVV10, 0.33 (29%) in optB88-vdW and 0.29 (25%) in RPBE. In rev-vdW-DF2, all of them were too strong. RPBE's error is mostly that of NH₃ and two alkanes, which it binds too weakly or not at all. In rev-vdW-DF2, 7 differences between them of over 0.2 eV (0.61 on average) were 25% off, and 100% had the right sign. So rev-vdW-DF2 missed our pass mark (0.2 eV and 25%, with differences under 50% off and 85% right in sign). Trends between faces are barely tested. No measured case had a halogen, a precursor or a large ligand, or was on Mo or a compound.", "A random 75 early fragments were searched again, about three times as hard and from another seed. In rev-vdW-DF2 that found a state over 0.1 eV lower (3% of a mean formation energy) in 6 of them, by at most 0.8 eV. The larger ones among them had had about 50 to 65 starts on PET-MAD, where later ones have 112."], "first_starts_that_became_something_else_on_PET-MAD": {"cyclo[C(CH2CH3)CH2CHCCH]* + H*": 2}, "adsorption_energy_eV": {"reaction": "EtCpH(g) → EtCpH*", "rev-vdW-DF2": -2.09, "r²SCAN+rVV10": -2.45, "optB88-vdW": -1.9, "RPBE": -0.59, "range": "1.86 eV, 106% of their mean size (0.55 eV without RPBE)", "signs": "agree"}, "formation_energy_eV": {"reaction": "7 CH4(g) → EtCpH* + 9 H2(g)", "rev-vdW-DF2": 5.02, "r²SCAN+rVV10": 5.57, "optB88-vdW": 5.18, "RPBE": 7.35, "range": "2.33 eV, 40% of their mean size (0.55 eV without RPBE)", "signs": "agree"}, "desorption": {"about": "Whole, by detailed balance with an ideal gas, assuming that every collision sticks with no barrier, on 15 sites a nm². It may react sooner. The adsorbate's atoms vibrate harmonically on a rigid slab, with imaginary modes and those under 50 cm⁻¹ raised to that, which understates the entropy of what is loosely bound.", "°C": [200, 300, 400], "rev-vdW-DF2_zero_point_change_on_adsorbing_eV": 0.04, "free_energy_of_adsorption_at_10_Pa_eV": {"rev-vdW-DF2": [-0.6, -0.3, 0.0], "r²SCAN+rVV10": [-0.96, -0.66, -0.36], "optB88-vdW": [-0.41, -0.11, 0.19]}, "log10_rate_constant_per_s": {"rev-vdW-DF2": [-2.5, 1.2, 3.8], "r²SCAN+rVV10": [-6.4, -1.9, 1.1], "optB88-vdW": [-0.5, 2.9, 5.3], "range": [5.9, 4.8, 4.2]}, "unbound_at_this_structure_or_too_weakly_bound_for_a_rate_in": ["RPBE"]}, "in_rev-vdW-DF2": {"bonded": "C to 1 Ir (×4)", "bonds_to_the_slab_Å": {"C8–Ir(s)": [2.25], "C9–Ir(s)": [2.22], "C11–Ir(s)": [2.22], "C13–Ir(s)": [2.2]}, "own_bonds_Å": {"C1–C5": 1.53, "C5–C8": 1.52, "C8–C9": 1.45, "C9–C11": 1.51, "C11–C13": 1.45, "C8–C15": 1.53, "C13–C15": 1.52}, "bader_charge_e": -0.4, "bader_charges_e": {"C1": 0.03, "C5": 0.06, "C8": -0.09, "C9": -0.19, "C11": -0.19, "C13": -0.11, "C15": -0.0}, "work_function_eV": {"clean": 5.22, "with_it": 4.18}, "d_band_centre_of_the_bonded_atoms_when_clean_eV": -1.69, "largest_move_of_a_slab_atom_Å": 0.21, "wavenumbers_cm-1": "48 96 109 118 180 205 222 327 336 371 440 520 577 604 728 771 806 862 879 909 922 935 945 979 1015 1033 1048 1106 1124 1176 1229 1253 1270 1299 1310 1355 1359 1422 1444 1446 1454 2850 2897 2897 2942 2951 3006 3013 3033 3047 3065", "poses_and_their_eV_above_it_on_the_structures_mesh": [["C to 1 Ir (×4)", 0.0], ["C to 1 Ir (×3); C to 1 Al and 1 Ir", 0.03], ["C to 1 Ir (×4)", 0.04]], "structure_Å": "C1 0.00 0.00 4.41; H2 0.97 0.18 4.89; H3 -0.64 0.87 4.60; H4 -0.46 -0.87 4.90; C5 0.14 -0.26 2.90; H6 0.81 -1.13 2.74; H7 -0.84 -0.56 2.49; C8 0.66 0.93 2.13; C9 -0.17 2.10 1.90; H10 -1.19 2.16 2.31; C11 0.70 3.33 1.88; H12 0.32 4.27 2.30; C13 2.07 2.91 2.05; H14 2.79 3.58 2.52; C15 2.06 1.45 2.50; H16 2.90 0.83 2.16; H17 2.14 1.45 3.60; Ir(s) 0.09 1.05 -0.04; Ir(s) 1.75 3.42 -0.07"}, "run_times": ["a search for a fragment's poses with the learned potential PET-MAD (81 atoms): 248 s on 16 vCPUs (AMD EPYC).", "relaxations with a learned potential, and not DFT (81 atoms): 17 s on one shared H100.", "rev-vdW-DF2 relaxation of a slab, 4 runs (64 to 81 atoms): 18 to 248 s each on 16 vCPUs (AMD EPYC).", "rev-vdW-DF2 single point on a slab, with a search for lower electronic states, 4 runs (64 to 81 atoms): 13 to 167 s each on 16 vCPUs (AMD EPYC).", "r²SCAN+rVV10 single point on a slab, with a search for lower electronic states, 2 runs (64 to 81 atoms): 79 to 153 s each on 16 vCPUs (AMD EPYC, Intel Xeon).", "optB88-vdW single point on a slab, with a search for lower electronic states, 2 runs (64 to 81 atoms): 30 to 87 s each on 16 vCPUs (AMD EPYC).", "RPBE single point on a slab, with a search for lower electronic states, 2 runs (64 to 81 atoms): 19 to 31 s each on 16 vCPUs (AMD EPYC).", "rev-vdW-DF2 force constants of an adsorbate by finite differences in the DFT code, 3 runs (81 atoms): 483 to 1,061 s each on 16 vCPUs (Intel Xeon)."]}